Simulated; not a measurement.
{"formula": "Cu3AsO4", "space_group": "P-43m", "property": "dielectric response", "method": {"name": "r²SCAN perturbation theory, at 0 K", "program": "dft", "known_error": "In our tests against measurements, in r²SCAN, electronic permittivities were typically 5% off (81 crystals)."}, "notes": ["HSE06, or a U, can also open a gap in a crystal that is really a metal, and an insulator's response then doesn't apply to it.", "The remaining notes are on the crystal's structure and ground state.", "r²SCAN binds monovalent Cu in oxides too weakly against divalent Cu and the metal, by about 0.1 eV for each Cu atom in our test against measurement. So it makes Cu₂O unstable against CuO and Cu, though the real one is stable.", "r²SCAN puts Cu's and Ag's filled d levels too high, so such a compound's gap is typically 0.8 to 1.5 eV too narrow, and can close."], "caution": "Some of these results are doubtful; see the notes after them.", "values": {"static_permittivity": null, "electronic_permittivity": null, "ionic_permittivity": null, "refractive_index": null, "principal_refractive_indices": null, "birefringence": null, "reflectance_below_the_gap": null, "electronic_polarisability_Å3_per_formula_unit": null, "static_permittivity_tensor": null, "electronic_permittivity_tensor": null, "born_charges_e": null, "infrared_active_frequencies_cm-1": null, "permittivity_that_each_adds": null, "other_optical_frequencies_cm-1": null, "highest_polar_longitudinal_frequency_cm-1": null}, "structure": {"cell": {"a": 4.577}, "sites": [["Cu", "3c", 0, 0.5, 0.5], ["As", "1a", 0, 0, 0], ["O", "4e", 0.2167, 0.2167, 0.2167]], "relaxed_in": "r²SCAN", "starting_structure": "a calculated one from the Open Quantum Materials Database"}, "ground_state": {"method": "r²SCAN", "program": "dft", "energy_above_hull_meV_per_atom": 161, "magnetic_order": "none"}, "notes_on_the_results": {"notes": ["No permittivity is given. In r²SCAN the crystal has no gap, so it screens a steady field completely.", "The crystal has no gap in r²SCAN, and a separate run found one of 0.37 eV in HSE06."]}}